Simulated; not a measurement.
{"formula": "BaSr2Pt9", "space_group": "R-3m", "property": "relaxed structure and formation energy", "method": {"name": "r²SCAN", "program": "our DFT code", "known_error": "On alloys and other crystals with few anions or none in our tests, it missed measured formation enthalpies by 0.05 eV per atom and volumes by 1.5% on average. Its competing phases and elements may have used any of our builds. Put on one zero, their energies agreed within 0.13 meV per atom in nine of ten, but about one magnetic run in fifty ended in another state."}, "notes": ["A learned potential took the relaxation's first steps, and DFT finished it. No distortion of lower symmetry was looked for, except any that an order of spins or orbitals brings, so the crystal may be unstable against one.", "The values with spin–orbit coupling rest on a further run, with no atom moved. All the others leave it out. In our tests on six compounds, our DFT code and VASP differed by 0.01 eV per atom on average in the coupling's effect on the formation energy.", "The hull is built from a list of measured and predicted phases of these elements, in the same method. Most of those were relaxed by a learned potential and then loosely by DFT, which in a few left the potential's cell as it was.", "In our tests the cohesive energies of 22 transition metals missed by 0.4 eV per atom on average, and a compound carries its elements' errors in proportion.", "The states at the Fermi level are averaged over about 0.1 eV.", "A label such as Pt1 counts that element's sites, in the structure's order.", "The formation energy is relative to bcc Ba, fcc Sr (ferromagnetic in r²SCAN, unlike the real metal; the moments lower that metal by about 8 meV per Sr atom) and fcc Pt.", "Our list of phases has no other structure of this formula, so none was compared."], "structure": {"cell": {"a": 5.539, "c": 26.549}, "sites": [["Ba", "3a", 0, 0, 0], ["Sr", "6c", 0, 0, 0.1409], ["Pt", "3b", 0, 0, 0.5], ["Pt", "6c", 0, 0, 0.3314], ["Pt", "18h", 0.166, 0.834, 0.25]], "relaxed_in": "r²SCAN", "before_relaxation": {"source": "a calculated one from the Alexandria database", "space_group": "R-3m", "cell": {"a": 5.598, "c": 26.677}, "sites": [["Ba", "3a", 0, 0, 0], ["Sr", "6c", 0, 0, 0.1408], ["Pt", "3b", 0, 0, 0.5], ["Pt", "6c", 0, 0, 0.332], ["Pt", "18h", 0.1658, 0.8342, 0.2503]]}}, "values": {"formation_energy_eV_per_atom": -0.765, "energy_above_hull_meV_per_atom": 0, "cohesive_energy_eV_per_atom": 5.49, "band_gap_eV": 0.0, "states_at_fermi_level_per_eV_per_atom": 0.51, "unenhanced_sommerfeld_coefficient_mJ_per_K2_per_mol_of_atoms": 1.2, "density_g_per_cm3": 14.61, "volume_Å3_per_atom": 19.6, "magnetic_order": "none", "formation_energy_with_spin_orbit_eV_per_atom": -0.729, "band_gap_with_spin_orbit_eV": 0.0, "states_at_fermi_level_with_spin_orbit_per_eV_per_atom": 0.51, "dimensions_of_bonding": 3, "is_polar": false, "nearest_neighbours_Å": {"Pt–Pt": 2.68, "Sr–Pt": 3.16, "Ba–Pt": 3.2}, "neighbours": {"Ba": "18 Pt (6 at 3.20 and 12 at 3.54 Å) and 2 Sr at 3.74 Å", "Sr": "12 Pt (6 at 3.16, 3 at 3.27 and 3 at 3.30 Å), 3 Sr at 3.48 Å and 1 Ba at 3.74 Å", "Pt1": "6 Pt at 2.73 Å and 6 Sr at 3.27 Å [icosahedron]", "Pt2": "9 Pt (3 at 2.68, 3 at 2.77 and 3 at 3.20 Å) and 3 Ba at 3.20 Å", "Pt3": "7 Pt at 2.68 to 2.78 Å, 3 Sr (2 at 3.16 and 1 at 3.30 Å) and 2 Ba at 3.54 Å [icosahedron]"}, "lowest_mixture_of_other_formulas": [{"formula": "Sr2Pt7", "space_group": "R-3m", "share_of_atoms": 0.75, "formation_energy_eV_per_atom": -0.725, "structure_is_from": "Alexandria"}, {"formula": "BaPt2", "space_group": "Fd-3m", "share_of_atoms": 0.25, "formation_energy_eV_per_atom": -0.863, "structure_is_from": "the Materials Project"}], "energy_above_that_mixture_meV_per_atom": -5}, "notes_on_the_results": {"notes": ["The relaxed crystal is itself among the listed phases, one from Alexandria.", "No lower state came from starting with parallel spins."]}, "run_times": {"relaxation_and_ground_state": ["The learned potential PET-MAD, first guess at the structure, which DFT may not use (12 atoms): 13 s on 4 vCPUs (AMD EPYC).", "Our DFT code, r²SCAN single point, 5 runs (12 atoms): from 12 s (49 k-points, spin-polarised) to 26 s (196 k-points, spin-polarised, light settings) on 4 vCPUs (AMD EPYC), summing to 95 s.", "Our DFT code, r²SCAN relaxation, 2 runs (12 atoms, 4 steps): 9 s (196 k-points) and 14 s (392 k-points) on 16 vCPUs (AMD EPYC).", "Our DFT code, r²SCAN single point with band energies (12 atoms, 196 k-points, bands at 98 k-points): 11 s on 16 vCPUs (AMD EPYC).", "Our DFT code, r²SCAN single point with density of states (12 atoms, 108 k-points, 864-point k-mesh for the density of states): 14 s on 16 vCPUs (AMD EPYC).", "Our DFT code, r²SCAN+SOC single point with density of states (12 atoms, 108 k-points, 864-point k-mesh for the density of states): 33 s on 16 vCPUs (AMD EPYC).", "Together these used 29 vCPU-minutes."]}}